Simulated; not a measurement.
{"formula": "Ba4SbTe2", "space_group": "I4_1/amd", "property": "magnetic ground state among collinear orders", "method": {"name": "r²SCAN+rVV10", "program": "dft", "known_error": "On metals with no moment on V to Ni or in an f shell in our tests, it told rightly whether a magnet has a net moment or is an antiferromagnet in 4 of 7, gave moments to 7 of 18 that have no magnetic order, and made weak magnets' moments several times too large. Its competing phases and elements may have used any of our builds. Put on one zero, their energies agreed within 0.13 meV per atom in nine of ten, but about one magnetic run in fifty ended in another state."}, "notes": ["The moments are spins alone, and a site's is that within a sphere whose radius is about 0.4 of its atom's shortest bond.", "The values with spin–orbit coupling rest on a further run, with no atom moved and the spins started along c. All the others leave it out.", "The polarisation is averaged over about 0.1 eV."], "caution": "Some of these results are doubtful; see the notes after them.", "structure": {"origin_choice": 2, "cell": {"a": 10.911, "c": 10.646}, "sites": [["Ba", "16h", 0, 0.0629, 0.186], ["Sb", "4a", 0, 0.75, 0.125], ["Te", "8d", 0, 0, 0.5]], "relaxed_in": "r²SCAN+rVV10", "starting_structure": "a calculated one from the Alexandria database"}, "values": {"magnetic_order": "ferromagnetic", "kind_of_order_is_decided_in_this_method": true, "net_moment_μB_per_formula_unit": 0.94, "magnetisation_T": 0.035, "site_moments_μB": {"Ba": 0.05}, "spin_polarisation_at_fermi_level_percent": 45, "with_spin_orbit": {"net_spin_moment_μB_per_formula_unit": 0.94}, "without_it_on_the_same_k_points": {"net_spin_moment_μB_per_formula_unit": 0.94}, "list_of_orders": [{"order": "parallel spins", "energy_meV_per_magnetic_atom": 0}, {"order": "no moments", "energy_meV_per_magnetic_atom": 10.4}]}, "ground_state": {"method": "r²SCAN+rVV10", "program": "dft", "energy_above_hull_meV_per_atom": 115}, "notes_on_the_results": {"notes": ["By their coarse meshes of k-points, the list's energies can be several meV off.", "DFT often gives a metal weak moments that the real one lacks, so this one's may not be real.", "This is the lowest state found from seven collinear starts. The list's distances and energies, per Ba or Sb atom, are from rougher runs with fewer k-points, on the structure relaxed from parallel spins. With the two compared states relaxed and with the full k-points, the best other state lies 10.3 meV per Ba or Sb atom higher. Most of the moment lies outside the spheres of the atoms that count as magnetic, so these energies aren't couplings between those atoms' spins.", "It isn't a half-metal: the minority spin has a gap of 1.57 eV, but the Fermi level lies 0.12 eV above it."]}}